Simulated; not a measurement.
{"formula": "TbFeO3", "space_group": "Pnma", "property": "surface energy and band edges", "of": {"face": "(0 1 0)", "terminations": ["half a plane of O, with Fe at 0.43 Å beneath it as cut", "half a plane of O, with TbO at 1.48 Å beneath it as cut"]}, "method": {"name": "r²SCAN+U (U = 2.5 eV on Fe) on a slab, with HSE06 for the band edges that are marked so", "program": "our DFT code"}, "notes": ["The cut leaves half of one plane on each side, and a face that ends in a whole plane can have very different values.", "The cut breaks 16.8 Tb–O (2.29 to 2.70 Å) and 13.5 Fe–O (2.01 to 2.03 Å) bonds per nm², for the two new faces together.", "The slab's two sides differ, so its energy and stress are their means, and any pair of numbers is in the order of the terminations.", "With a U, the d or f electrons at a face may have several states, and no other was sought.", "The slab is bare and stoichiometric. A learned potential (PET-OMat) chose its cut and starting positions, from which r²SCAN+U relaxed it, with its middle held.", "The remaining notes are on the crystal's structure and ground state.", "Tb is calculated as trivalent, with its 4f electrons held in the core, so their moment and levels are left out. Its PAW file is pslibrary's, regenerated with an added f projector that was set by agreement with VASP.", "Tb's filled 4f level can really lie above the anions' bands, and narrow the gap greatly.", "In our tests on oxides, the gap in r²SCAN with a U missed measured ones by 0.5 eV on average, and was about as often too wide as too narrow.", "r²SCAN+U can choose the wrong magnetic order, or give one to a crystal that really has none."], "caution": "Some of these results are doubtful; see the notes after them.", "structure": {"cell": {"a": 5.61, "b": 7.638, "c": 5.297}, "sites": [["Tb", "4c", 0.0681, 0.25, 0.4812], ["Fe", "4a", 0, 0, 0], ["O", "4c", 0.462, 0.25, 0.6096], ["O", "8d", 0.1967, 0.5566, 0.6942]], "relaxed_in": "r²SCAN+U (U = 2.5 eV on Fe)", "starting_structure": "a measured one from the Crystallography Open Database", "slab": {"atoms": 120, "thickness_A": 22.9, "surface_cell": {"a": 5.61, "b": 10.59, "gamma": 90.0}}}, "values": {"mean_surface_energy_J_per_m2": null, "ionisation_energy_eV": null, "electron_affinity_eV": null}, "ground_state": {"method": "r²SCAN+U", "program": "our DFT code", "energy_above_hull_meV_per_atom": 0, "magnetic_order_without_4f_moments": "antiferromagnetic"}, "notes_on_the_results": {"notes": ["The slab, or the cell that it's set against, may not have kept the crystal's state of spins and orbitals, since the slab has under a quarter of that cell's gap. So its figures are unreliable, and none is given as a value."], "on_the_method": {"known_error": "None applies, since it gives no value."}}, "run_times": {"this_property": ["The learned potential PET-OMat, first guess at the structure, which DFT may not use (20 atoms): 10 s on 4 vCPUs (Intel Xeon).", "The learned potential PET-OMat, screening and relaxations of candidate slabs, 5 runs: from 99 s (at most 96 atoms, 1 face) to 4.1 min (at most 96 atoms, 11 faces) on 16 vCPUs (AMD EPYC), summing to 13 min.", "Our DFT code, r²SCAN+U relaxation in a fixed cell, 2 runs (40 atoms, spin-polarised, cell with vacuum, 5 steps): 5 s (9 k-points) and 6 s (12 k-points) on one H100 GPU.", "Our DFT code, r²SCAN+U single point, 3 runs (spin-polarised): from 16 s (20 atoms, 60 k-points) to 93 s (40 atoms, 12 k-points, cell with vacuum) on 4 vCPUs, summing to 2.8 min.", "Our DFT code, r²SCAN+U single point (40 atoms, 12 k-points, spin-polarised, cell with vacuum): 31 s on 16 vCPUs (AMD EPYC).", "Our DFT code, r²SCAN+U relaxation in a fixed cell, 4 runs (spin-polarised, cell with vacuum): from 77 s (60 atoms, 9 k-points, 6 steps) to 12 min (120 atoms, 12 k-points, 7 steps) on 16 vCPUs (AMD EPYC), summing to 19 min.", "Our DFT code, r²SCAN+U single point, 14 runs (spin-polarised): from 12 s (20 atoms, 4×4×4 k-mesh) to 28 min (60 atoms, 110 k-points, cell with vacuum) on 16 vCPUs, summing to 57 min.", "Our DFT code, r²SCAN+U single point with band energies, 3 runs (spin-polarised, cell with vacuum): from 2.0 min (60 atoms, 12 k-points, bands at 22 k-points) to 11 min (120 atoms, 15 k-points, bands at 22 k-points) on 16 vCPUs (AMD EPYC), summing to 16 min.", "Our DFT code, r²SCAN+U single point with band energies (20 atoms, 32 k-points, bands at 1 k-point, spin-polarised): 19 s on 4 vCPUs (AMD EPYC).", "Our DFT code, HSE06 single point with band energies (20 atoms, 32 k-points, bands at 1 k-point, spin-polarised): 1.9 min on 16 vCPUs (AMD EPYC).", "Our DFT code, HSE06 single point, 2 runs (40 atoms, 6 k-points, spin-polarised, cell with vacuum): 27 to 37 min each on 16 vCPUs (AMD EPYC).", "Our DFT code, HSE06 single point (80 atoms, 6 k-points, spin-polarised, cell with vacuum): 1.9 h on 32 vCPUs (AMD EPYC).", "Our DFT code, HSE06 single point, with its SCF unconverged (80 atoms, 6 k-points, spin-polarised, cell with vacuum): 18 min on 32 vCPUs (AMD EPYC).", "Together these used 118 vCPU-hours and 11 s of an H100.", "These runs were for 4 cuts of its faces together."]}}